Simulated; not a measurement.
{"formula": "Ag5MnCl8", "space_group": "I-4", "property": "plasma frequency and Fermi velocity", "method": {"name": "r²SCAN+U+rVV10 (U = 1.7 eV on Mn)", "program": "The DFT code and BoltzTraP2 26.3.1", "known_error": "In our tests on 28 metals, its plasma frequencies missed the measured ones by 13% in the median and were mostly too high, most of all in the magnets Fe and FeSn, at 1.7 and 2.6 times the measured."}, "notes": ["BoltzTraP2 interpolated the bands from 270 irreducible k-points. The sums over the Fermi surface are at 300 K, without spin–orbit coupling. The plasma frequency is Drude's, unscreened. All electrons are taken to have one mean free path λ, which isn't calculated. Correlations that make electrons heavier are left out.", "These figures depend on the U, and this method can leave a real Mott insulator metallic.", "These are the figures of the magnetic order that is given, and can change much with that order.", "The remaining notes are on the crystal's structure and ground state.", "r²SCAN+U+rVV10 can choose the wrong magnetic order, or give one to a crystal that really has none."], "caution": "The crystal's structure or ground state is in some doubt; see the notes after the results.", "structure": {"cell": {"a": 8.681, "c": 8.13}, "sites": [["Ag", "2a", 0, 0, 0], ["Ag", "8g", 0.2414, 0.3108, 0.8742], ["Mn", "2c", 0, 0.5, 0.25], ["Cl", "8g", 0.033, 0.7683, 0.3408], ["Cl", "8g", 0.0476, 0.714, 0.9104]], "relaxed_in": "r²SCAN+U+rVV10 (U = 1.7 eV on Mn)", "starting_structure": "a calculated one from the Alexandria database"}, "values": {"plasma_frequency_eV": 1.02, "rms_fermi_velocity_1e5_m_per_s": 1.22, "resistivity_times_mean_free_path_1e-16_ohm_m2": 62.4, "lowest_plasma_frequency_eV": 0.95, "highest_plasma_frequency_eV": 1.05, "resistivity_times_mean_free_path_along_best_axis_1e-16_ohm_m2": 60.4, "resistivity_times_mean_free_path_along_worst_axis_1e-16_ohm_m2": 66.8, "spin_polarisation_of_current_percent": 0}, "ground_state": {"method": "r²SCAN+U+rVV10", "program": "dft", "energy_above_hull_meV_per_atom": 39, "magnetic_order": "ferromagnetic", "kind_of_order_is_decided_in_this_method": false}, "notes_on_the_results": {"notes": ["The plasma frequency is 1.05 eV in the ab plane and 0.95 along c, with a root mean square of 1.02.", "The resistivity times λ is 60.4 × 10⁻¹⁶ Ω m² in the ab plane and 66.8 along c, with a harmonic mean of 62.4.", "The mean plasma frequency is 0.72 eV for the majority spin and 0.72 eV for the minority spin, which add in squares. In these sums the two spins have 0.30 and 0.28 states per eV and atom, with root-mean-square velocities of 1.21 and 1.24 × 10⁵ m/s. With one relaxation time, the current's spin polarisation is 0%.", "The remaining notes are on the crystal's structure and ground state.", "The crystal's relaxation moved far from the starting structure.", "The magnetic order is undecided, since the lowest states are too close to rank with confidence. The spins lie 7.4 Å or more apart and hardly couple, so they would be paramagnetic at all but the lowest temperatures.", "The ground state's Fermi level lies about 0.2 eV below a gap of about 2.3 eV, with 1 hole between them for every 14 atoms.", "The crystal comes out as a metal with its U, which suits insulators: a U favours moments, and an order of charges or orbitals that would open a gap can be missed."]}, "run_times": {"this_property": ["r²SCAN+U+rVV10 single point with band energies, 5 runs (14 atoms, 360 k-points, spin-polarised): from 53 s (bands at 42 k-points) to 2.7 min (bands at 270 k-points) on 16 vCPUs, summing to 8.6 min.", "BoltzTraP2, band interpolation and Boltzmann transport, 3 runs (14 atoms, 10 bands): from 5 s (42 irreducible k-points) to 6 s (270 irreducible k-points) on 4 vCPUs (AMD EPYC), summing to 16 s.", "Together these used 2.3 vCPU-hours."]}}